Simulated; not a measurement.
{"compound": "Hf(C5Me5)(C6H13N2)(Me)2", "formula": "C18H34HfN2", "g_per_mol": 457.0, "ligands_with_charges_guessed_from_their_bond_lengths": {"C5Me5": "Cc1c(C)c(C)[c-](C)c1C, bound by 5 C", "C6H13N2": "CCN=C(C)[N-]CC, bound by 2 N", "Me": "[CH3-], bound by 1 C"}, "crystal": "The start is a measured structure (at 220 K, Wei Zhang and Lawrence R. Sita, 2008, doi:10.1021/ja078120v; COD 4107301). As it's used here, it's in P2_12_12_1 and is made of molecules, with 4 C18H34HfN2 in a primitive cell.", "method": "Plane-wave PAW DFT in VASP 6.6.1, at 520 eV, without spin–orbit coupling. rev-vdW-DF2 relaxed the crystal, with its cell and in its starting symmetry unless a mode at Γ proved clearly unstable, and the free molecule. r²SCAN-D4, r²SCAN+rVV10 and, in all but the dearest crystals, PBE0-D4 are single points on those structures. The compound is taken to stay this crystal and to evaporate whole: melting, other crystal forms, the loss of a ligand and decomposition weren't calculated, so a value doesn't show that it can be sublimed. Each molecule is in a cube that keeps it over 9 Å from its images, with a dipole correction. The crystal's k-mesh is 2×1×1 for its energies, in a primitive cell of 8.0×15.2×15.6 Å, and repeats over at least 10.5 Å for its relaxation. PBE0's exact exchange is cut off at 7 Å in both phases. No larger or smaller molecule was tried in the vapour. Its vibrations weren't calculated, so it has no vapour pressure, and the crystal's stability is untested.", "known_errors": ["In a check against measurements, rev-vdW-DF2 met our marks for enthalpies and temperatures, but missed our mark for changes between like compounds. They're mostly halides, carbonyls, cyclopentadienyls and β-diketonates, with no amide or alkoxide. Some vibrations, single points and gases' shapes were redone after its first scores.", "On 69 measured crystals the enthalpy's mean error was 13% in rev-vdW-DF2, 13% in r²SCAN-D4, 19% in r²SCAN+rVV10 and 11% in PBE0-D4, with biases of +8%, +3%, +17% and +3%. Part of that is the measurements', as two of one compound differ by 13% on average, in the 39 that have several. In rev-vdW-DF2 the change between 92 like pairs was off by 14 kJ/mol (81% of its mean size), with the right sign in 40 of the 53 changes of 10 kJ/mol or more.", "On 29, the kelvins at which a measured pressure is reached were off by 8%, 12%, 8% and 12%, in that order of methods, and the pressures by a mean 1.0, 1.6, 1.0 and 1.7 powers of ten. For the 16 metal-organics, hypothetical packings included, log10 of the calculated pressure over the measured one averaged +1.2, +1.9, +0.1 and +2.4, and 9 M(acac)3's entropies of sublimation were 12 to 20% too high, which r²SCAN+rVV10's high enthalpies offset.", "Hypothetical packings were off by 24% in 25 enthalpies and 15% in 6 temperatures, in rev-vdW-DF2. The worst temperature, ZrBr4's, was off by -44%.", "A second DFT program, our DFT code, repeated 44 early crystals' static energies on the same structures. It differed by a mean 1.5% in r²SCAN+rVV10, but was always lower in rev-vdW-DF2: by 4 to 7% for compounds with carbon, and by up to 18% for halides.", "In small crystals, 680 eV (six tested) or finer grids (five) moved the static energies by 0.6% at most. Another 3 Å on the least vacuum and the mesh's least repeat (eleven) moved them by up to 0.3%, or 2% in SbI3. A larger cell for the vibrations moved six crystals' entropies by up to 1.6%, and their lowest optical modes by up to 7%, but in 39 whose first cell had forces of over 0.04 eV/Å it moved the entropy by up to 6%, and in 17 of those a low mode by 10 to 58%. ", "For a random 30 early molecules of over 35 atoms, a longer search of the gas's shapes, from another seed, gained at most 0.6 kJ/mol (0.3% of the static energy). "], "spin": {"net_unpaired_electrons": "0", "about": "No other spin of the crystal's own molecule was calculated."}, "sublimation": [{"change": "Hf(C5Me5)(C6H13N2)(Me)2, crystal → Hf(C5Me5)(C6H13N2)(Me)2, gas", "static_energy_kJ_per_mol": {"rev-vdW-DF2": 122.2, "r²SCAN-D4": 106.0, "r²SCAN+rVV10": 126.1, "PBE0-D4": 99.8, "range": "26.3 kJ/mol, 23% of their mean size"}, "enthalpy_at_298_K_kJ_per_mol_guessed_as_2RT_less": {"rev-vdW-DF2": 117.2, "r²SCAN-D4": 101.1, "r²SCAN+rVV10": 121.2, "PBE0-D4": 94.8, "range": "26.4 kJ/mol, 24% of their mean size"}}], "parts_of_the_first_static_energy_kJ_per_mol": {"parting_the_rigid_molecules_in_rev-vdW-DF2": 128.0, "their_relaxing_in_the_gas_in_rev-vdW-DF2": -5.8, "the_D4_term_of_r²SCAN-D4": 70.3, "the_D4_term_of_PBE0-D4": 110.0}, "in_rev-vdW-DF2": {"mean_bonds_Å": {"measured": {"Hf–N": 2.228, "Hf–C": 2.436}, "relaxed_crystal": {"Hf–N": 2.239, "Hf–C": 2.435}, "gas": {"Hf–N": 2.248, "Hf–C": 2.432}}, "crystal": {"density_g_per_cm3": 1.593, "short_contacts_between_molecules_Å": {"H···H": 2.19, "C···H": 2.82, "C···C": 3.6}, "space_group": "P2_12_12_1", "hall_symbol": "P 2ac 2ab", "cell_Å_and_degrees": [8.016, 15.214, 15.629, 90.0, 90.0, 90.0], "fractional_sites": "Hf 0.3599 0.2499 0.7691; N 0.1930 0.1776 0.8598; N 0.1942 0.3230 0.8601; C 0.2121 0.0514 0.9603; C 0.2140 0.4484 0.9614; C 0.9634 0.2502 0.9433; C 0.9524 0.2497 0.6897; C 0.1740 0.0803 0.6501; C 0.1719 0.4195 0.6509; C 0.5267 0.1459 0.5813; C 0.5254 0.3553 0.5816; C 0.1342 0.0897 0.8791; C 0.1374 0.4113 0.8794; C 0.5464 0.1421 0.7937; C 0.5472 0.3574 0.7937; C 0.1183 0.2504 0.8888; C 0.1306 0.2498 0.6612; C 0.2300 0.1740 0.6436; C 0.2293 0.3260 0.6439; C 0.3900 0.2033 0.6151; C 0.3895 0.2973 0.6153; H 0.3492 0.0515 0.9549; H 0.1778 0.0896 0.0176; H 0.1709 0.9830 0.9702; H 0.3512 0.4473 0.9569; H 0.1742 0.5170 0.9714; H 0.1771 0.4100 0.0181; H 0.9617 0.1940 0.9874; H 0.8518 0.2449 0.9020; H 0.9516 0.3109 0.9809; H 0.8676 0.2514 0.6339; H 0.9224 0.3072 0.7297; H 0.9212 0.1905 0.7269; H 0.1384 0.0544 0.5867; H 0.0640 0.0738 0.6918; H 0.2723 0.0365 0.6751; H 0.1340 0.4451 0.5878; H 0.0632 0.4256 0.6935; H 0.2703 0.4637 0.6749; H 0.5200 0.0791 0.6081; H 0.6515 0.1723 0.5958; H 0.5181 0.1405 0.5109; H 0.5193 0.4217 0.6094; H 0.6505 0.3286 0.5950; H 0.5154 0.3617 0.5114; H 0.1678 0.0467 0.8249; H 0.9964 0.0878 0.8837; H 0.1740 0.4541 0.8256; H 0.9995 0.4143 0.8828; H 0.5856 0.1489 0.8615; H 0.6605 0.1437 0.7541; H 0.4913 0.0756 0.7871; H 0.5877 0.3503 0.8613; H 0.6607 0.3558 0.7536; H 0.4923 0.4239 0.7875"}, "gas": {"Hf(C5Me5)(C6H13N2)(Me)2": {"search": "The learned potential OrbMol-v2 relaxed 32 shaken starts, with any groups turned, and no other isomer tried. DFT relaxed the shape that it has in the crystal's start, and the potential's lowest. They ended within 0.3 kJ/mol. One ring was then turned halfway to its next atom and it was relaxed again, which gained under 0.3 kJ/mol, if anything.", "ligand_atoms_at_bonding_distance": "Hf has 7 C and 2 N", "dipole_D": 3.62, "structure_Å": "Hf -0.114 -0.383 -0.295; N -1.152 1.610 -0.353; N -1.391 0.311 1.421; C -2.744 2.563 -2.021; C -3.365 -0.756 2.514; C -2.698 2.457 1.437; C 1.637 1.995 1.603; C 2.244 1.919 -1.537; C 1.666 -1.011 2.673; C 2.688 -1.114 -2.380; C 2.337 -2.926 0.224; C -1.424 2.709 -1.257; C -1.958 -0.168 2.665; C -0.578 -0.540 -2.484; C -0.926 -2.434 0.112; C -1.752 1.455 0.832; C 1.842 0.765 0.770; C 2.107 0.731 -0.634; C 1.848 -0.581 1.249; C 2.276 -0.633 -1.022; C 2.116 -1.446 0.146; H -2.751 1.623 -2.591; H -3.606 2.555 -1.336; H -2.879 3.399 -2.726; H -3.356 -1.580 1.785; H -3.726 -1.148 3.478; H -4.082 0.002 2.165; H -2.454 3.477 1.110; H -2.667 2.417 2.534; H -3.733 2.247 1.125; H 2.590 2.344 2.039; H 0.942 1.808 2.436; H 1.223 2.822 1.008; H 3.303 2.211 -1.645; H 1.703 2.792 -1.145; H 1.860 1.711 -2.548; H 2.642 -1.133 3.176; H 1.092 -0.270 3.250; H 1.141 -1.975 2.745; H 3.789 -1.148 -2.464; H 2.315 -0.457 -3.178; H 2.312 -2.128 -2.586; H 3.399 -3.150 0.433; H 1.738 -3.387 1.022; H 2.075 -3.430 -0.717; H -0.597 2.751 -1.984; H -1.410 3.680 -0.722; H -1.287 -0.952 3.053; H -1.969 0.631 3.434; H -0.252 0.319 -3.101; H -1.681 -0.604 -2.585; H -0.164 -1.452 -2.950; H -2.010 -2.412 -0.116; H -0.481 -3.211 -0.536; H -0.826 -2.784 1.157"}}}, "run_times": ["r²SCAN single point on a molecule, to choose its spin, in VASP (55 atoms): 78 s on 16 vCPUs (AMD EPYC).", "rev-vdW-DF2 relaxation of a crystal and its cell in VASP (220 atoms): 2,405 s on 32 vCPUs (AMD EPYC).", "single points on a crystal, up to r²SCAN+rVV10, in VASP (220 atoms): 535 s on 32 vCPUs (AMD EPYC).", "single points on a crystal, up to PBE0, in VASP (220 atoms): 1,214 s on 32 vCPUs (Intel Xeon).", "rev-vdW-DF2 single point on a molecule in its crystal's shape, in VASP (55 atoms): 147 s on 16 vCPUs (AMD EPYC).", "a search of a molecule's shapes, with the learned potential OrbMol-v2 (55 atoms): 361 s on 8 vCPUs (AMD EPYC).", "rev-vdW-DF2 relaxation of a molecule in VASP, 3 runs (55 atoms): 1,210 to 1,557 s each on 16 vCPUs (AMD EPYC, Intel Xeon).", "single points on a molecule, up to r²SCAN+rVV10, in VASP (55 atoms): 491 s on 16 vCPUs (AMD EPYC).", "single points on a molecule, up to PBE0, in VASP (55 atoms): 403 s on 16 vCPUs (AMD EPYC)."]}